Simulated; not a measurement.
{"material": "amorphous SiO₂/largely crystalline HfO₂ with an oxide layer of 75% Dy and 25% Sn", "family": "dipole layers between amorphous silica and largely crystalline hafnia", "design": {"dopant": "Dy", "codopant": "Sn", "share": 25}, "added_cations_1e14_per_cm2": {"Dy": 5.44, "Sn": 1.81}, "method": "Learned potentials made this structure. NEP89 quenched the two films, and PET-MAD relaxed them, and then, with every mass set to 25 u, melted the middle of the stack at 5000 K, held it at 3200 K for 4.5 ps, cooled it to 1400 K in 9 ps and then to 100 K, and relaxed it. r²SCAN in our DFT code at 500 eV (PAW, Γ point, dipole correction) then relaxed it for up to 12 steps, towards 0.12 eV/Å. Atoms tagged 0 stayed where the potentials put them, and those tagged 2 moved as one body. The undoped stacks' and crystalline oxides' values were calculated beforehand in our DFT code, with the same PAW files. A threshold shift is the vacuum step of a blank, which is the same stack with a layer of HfO₂, less this stack's. The learned potential is poor for open 4f shells, so it melted Y in place of Dy, and only the DFT relaxation tells the two apart. There Dy is trivalent, with its 4f electrons held in the core, so their levels are left out of the gap.", "check_against_measurements": "This method missed its check: for six elements, differences between mean shifts were 0.32 V off, where 0.25 was allowed and predicting no change gives 0.44. That supports a large change's direction, and not its size. The other quantities are unchecked. Measured with Dy alone, in other stacks: about −0.25 V from a 1 nm cap, of which an unknown share reached the interface (Van Elshocht et al., Journal of Vacuum Science and Technology B 27, 209, 2009). No measured shift was compared for Sn.", "limits": "There is no silicon channel, gate metal or fixed charge, and the layer was put at the interface by hand. The potentials have no explicit long-range electrostatics. PET-MAD's energies favour large dipoles more than r²SCAN's do, so it probably exaggerates differences between layers. The slab's free faces can set its gap. The melt's height is fixed by an assumed volume for each oxide, which the added thickness mostly repeats.", "note": "This is one small glass. Its step scatters from glass to glass by 0.6 to 1.2 V, depending on the layer, so only the mean of many is a prediction. A state's shares are as our DFT code divides it among the atoms, and another division would give other shares.", "caution": "Some of these results are doubtful; see the notes after them.", "zero_of_the_shifts": "The blank only adds HfO₂ to HfO₂, which should shift nothing, yet its vacuum step lies 0.26 ± 0.05 V from that of the stack with no layer, for an unknown cause. So the zero of these shifts is unsure by about that much, and those from the blank were mostly more negative than the measured ones. This layer's mean shift is negative from the blank and positive from the stack with no layer, so the calculation doesn't show which way it moves a threshold.", "threshold_shift_of_all_cells_V": {"mean": -0.245, "standard_error": 0.073, "cells": 123, "mean_from_the_stack_with_no_layer": 0.01}, "r2SCAN": {"vacuum_step_hafnia_less_silica_eV": -1.733, "slab_gap_eV": 3.762, "highest_filled_state_shares": {"Si": 0.0, "O": 0.96, "Hf": 0.02, "Dy": 0.01, "Sn": 0.01}, "lowest_empty_state_shares": {"Si": 0.0, "O": 0.41, "Hf": 0.58, "Dy": 0.0, "Sn": 0.01}, "threshold_shift_V": 0.485, "largest_force_left_eV_per_angstrom": 0.106, "dopants": {"Dy": {"effective_coordination_number": 5.54, "oxygen_bond_angstrom": 2.262, "share_of_its_oxygens_on_Si": 0.36, "share_of_its_oxygens_on_Hf": 0.79}, "Sn": {"effective_coordination_number": 5.17, "oxygen_bond_angstrom": 2.042, "share_of_its_oxygens_on_Si": 0.55, "share_of_its_oxygens_on_Hf": 0.55}}, "Si_O_Si_bridges": 39, "oxygens_on_one_Si": 18, "O_O_bonds": 0}, "structure_from_the_learned_potentials": {"cell_angstrom": [10.5, 10.5, 29.0], "elements": "Si O O O O O O Si O Si O O Si O Si Si O O O O O O O Si O Si Si Si O Si O O Si O Si O O O Si Si O O O O O O Si Si O O O O O O Si Si O O O O O Si Si O O O O Si O Si O Si Hf O O Hf O O Hf Hf Hf O O Hf O O Hf O O O O O O Hf Hf O O Hf O O O O O O O O Hf O O Hf O O Hf Hf O O Hf O O O O O O Hf O Hf O O O Hf O O O Hf Hf Hf Hf O O O O O Hf Hf O Dy O O Dy O Sn O O Sn O Dy O O O O O Dy Dy Dy O", "tags": "111010101010111010011001010101100011111010010110000111001101001101000001211112221112221121212212111211121112221221221211222121111212212121212222111111111111111111111", "positions_angstrom": [[8.327, 4.71, 15.428], [2.585, 8.335, 11.938], [6.939, 9.008, 14.483], [4.388, 4.452, 6.141], [2.074, 9.542, 14.165], [7.135, 4.186, 6.074], [3.782, 9.877, 10.093], [8.097, 5.47, 6.45], [7.251, 2.357, 12.112], [2.338, 1.19, 5.886], [5.948, 1.163, 9.871], [5.652, 2.505, 7.518], [5.849, 7.474, 9.692], [6.863, 6.23, 10.108], [2.85, 8.244, 13.548], [0.326, 8.301, 8.51], [6.871, 8.665, 10.115], [5.387, 7.601, 8.119], [7.51, 8.94, 7.052], [4.415, 0.982, 12.004], [8.711, 4.673, 11.948], [2.685, 3.723, 7.853], [7.8, 0.941, 7.643], [0.705, 2.685, 11.28], [9.202, 10.196, 5.497], [8.292, 3.239, 11.283], [0.176, 9.542, 5.828], [3.111, 0.411, 18.828], [9.549, 5.746, 5.749], [4.403, 0.828, 10.368], [8.489, 7.676, 12.062], [5.148, 8.707, 5.857], [6.307, 1.23, 8.29], [0.181, 9.492, 7.442], [3.074, 8.456, 10.393], [9.37, 1.218, 16.639], [9.568, 8.349, 9.587], [4.348, 7.402, 10.352], [7.34, 5.031, 9.149], [5.132, 10.328, 6.113], [10.036, 7.373, 19.395], [1.743, 5.409, 5.913], [5.978, 4.854, 8.355], [4.401, 3.97, 12.098], [0.517, 6.892, 7.72], [3.484, 1.874, 9.556], [9.896, 4.73, 13.049], [0.481, 6.482, 6.146], [0.49, 7.967, 5.36], [2.345, 2.781, 5.428], [3.814, 0.568, 5.568], [4.404, 8.567, 13.917], [1.767, 8.358, 9.4], [9.628, 2.313, 11.312], [2.765, 4.144, 6.283], [6.256, 7.944, 6.788], [7.739, 3.626, 9.836], [5.025, 10.373, 15.865], [8.501, 5.274, 8.025], [9.561, 4.981, 16.473], [6.557, 0.323, 5.45], [7.849, 10.387, 6.381], [5.423, 8.912, 15.178], [8.517, 10.187, 11.358], [1.267, 0.123, 5.256], [1.111, 2.749, 9.707], [5.297, 0.058, 7.739], [2.272, 2.344, 8.599], [1.971, 1.234, 7.469], [5.749, 4.013, 6.964], [7.004, 6.656, 6.17], [8.41, 8.701, 10.777], [10.075, 2.29, 23.309], [3.925, 1.802, 18.584], [7.159, 3.954, 20.066], [0.687, 5.752, 19.592], [7.321, 7.481, 20.087], [3.677, 4.039, 23.736], [2.235, 7.538, 22.214], [4.826, 5.787, 23.302], [2.54, 0.949, 13.678], [7.611, 6.107, 14.923], [1.606, 5.512, 17.812], [10.073, 5.79, 23.317], [6.075, 5.788, 21.717], [6.117, 0.537, 23.683], [3.193, 3.942, 18.201], [2.051, 4.042, 20.085], [8.926, 7.541, 23.744], [7.243, 9.302, 18.025], [8.929, 0.546, 23.744], [6.491, 1.656, 14.357], [8.926, 4.038, 23.739], [4.824, 9.285, 23.307], [8.44, 0.46, 18.194], [0.825, 9.283, 21.732], [9.692, 7.623, 15.879], [0.513, 2.511, 19.677], [9.917, 0.78, 19.6], [0.868, 4.041, 23.682], [6.926, 5.931, 17.864], [4.552, 3.531, 16.697], [9.839, 9.398, 17.919], [3.353, 9.286, 21.92], [1.728, 7.879, 16.502], [2.082, 0.58, 20.116], [0.846, 6.27, 15.761], [8.604, 2.291, 21.92], [0.869, 0.54, 23.682], [7.49, 7.54, 22.21], [4.695, 5.437, 14.56], [3.677, 7.538, 23.734], [10.076, 9.289, 23.319], [5.54, 1.854, 16.088], [8.604, 9.292, 21.933], [3.349, 5.788, 21.918], [5.574, 5.47, 16.229], [0.832, 2.289, 21.726], [4.69, 4.015, 19.611], [7.044, 0.564, 20.06], [0.823, 5.793, 21.73], [3.356, 2.287, 21.925], [6.118, 4.045, 23.682], [5.988, 2.433, 19.609], [3.678, 0.536, 23.738], [6.076, 9.076, 19.659], [1.218, 1.309, 15.031], [7.017, 3.887, 15.898], [1.478, 2.648, 17.922], [7.491, 0.541, 22.216], [1.98, 7.7, 19.897], [8.602, 5.791, 21.929], [6.117, 7.534, 23.678], [5.879, 5.759, 19.539], [7.488, 4.041, 22.21], [0.613, 9.255, 19.497], [4.824, 2.288, 23.314], [9.986, 4.149, 19.508], [6.078, 2.294, 21.732], [1.993, 10.042, 17.957], [0.867, 7.54, 23.692], [6.078, 9.284, 21.725], [2.239, 4.038, 22.209], [2.24, 0.537, 22.211], [6.708, 1.743, 17.779], [8.497, 7.462, 17.842], [5.217, 7.727, 16.295], [4.256, 5.736, 17.836], [0.245, 2.908, 16.116], [10.169, 6.146, 13.763], [5.39, 2.549, 12.89], [3.921, 2.227, 14.387], [9.546, 9.59, 14.162], [8.653, 7.731, 14.065], [1.602, 1.65, 12.104], [8.055, 0.349, 13.275], [0.739, 4.09, 12.267], [4.838, 7.468, 19.648], [1.568, 4.44, 15.205], [9.232, 3.794, 14.286], [4.304, 9.827, 18.954], [3.391, 7.81, 17.936], [0.434, 9.732, 15.911], [3.024, 4.788, 13.568], [2.231, 6.848, 14.084]]}, "structure_after_r2SCAN": {"cell_angstrom": [10.5, 10.5, 29.0], "elements": "Si O O O O O O Si O Si O O Si O Si Si O O O O O O O Si O Si Si Si O Si O O Si O Si O O O Si Si O O O O O O Si Si O O O O O O Si Si O O O O O Si Si O O O O Si O Si O Si Hf O O Hf O O Hf Hf Hf O O Hf O O Hf O O O O O O Hf Hf O O Hf O O O O O O O O Hf O O Hf O O Hf Hf O O Hf O O O O O O Hf O Hf O O O Hf O O O Hf Hf Hf Hf O O O O O Hf Hf O Dy O O Dy O Sn O O Sn O Dy O O O O O Dy Dy Dy O", "tags": "111010101010111010011001010101100011111010010110000111001101001101000001211112221112221121212212111211121112221221221211222121111212212121212222111111111111111111111", "positions_angstrom": [[8.64, 4.879, 15.212], [2.616, 8.467, 11.853], [7.203, 9.162, 14.296], [4.388, 4.452, 6.141], [2.424, 9.604, 14.122], [7.135, 4.186, 6.074], [3.842, 9.891, 9.99], [8.097, 5.47, 6.45], [7.402, 2.574, 12.155], [2.338, 1.19, 5.886], [5.973, 1.194, 9.87], [5.652, 2.505, 7.518], [5.854, 7.474, 9.685], [6.854, 6.225, 10.11], [3.124, 8.327, 13.389], [0.326, 8.301, 8.51], [6.864, 8.682, 10.07], [5.387, 7.601, 8.119], [7.51, 8.94, 7.052], [4.487, 0.961, 11.97], [8.989, 4.8, 11.719], [2.685, 3.723, 7.853], [7.8, 0.941, 7.643], [0.8, 2.666, 11.21], [9.202, 10.196, 5.497], [8.439, 3.345, 11.231], [0.176, 9.542, 5.828], [3.449, 0.511, 18.418], [9.549, 5.746, 5.749], [4.429, 0.841, 10.333], [8.576, 7.699, 11.923], [5.148, 8.707, 5.857], [6.307, 1.23, 8.29], [0.181, 9.492, 7.442], [3.103, 8.495, 10.308], [9.638, 1.28, 16.298], [9.56, 8.389, 9.538], [4.347, 7.402, 10.337], [7.342, 5.034, 9.144], [5.132, 10.328, 6.113], [10.422, 7.449, 19.073], [1.743, 5.409, 5.913], [5.978, 4.854, 8.355], [4.448, 3.824, 11.806], [0.517, 6.892, 7.72], [3.477, 1.886, 9.564], [10.171, 4.858, 12.825], [0.481, 6.482, 6.146], [0.49, 7.967, 5.36], [2.345, 2.781, 5.428], [3.814, 0.568, 5.568], [4.714, 8.613, 13.575], [1.776, 8.376, 9.363], [9.714, 2.329, 11.364], [2.765, 4.144, 6.283], [6.256, 7.944, 6.788], [7.79, 3.626, 9.803], [5.116, 10.338, 15.643], [8.501, 5.274, 8.025], [9.883, 5.168, 16.239], [6.557, 0.323, 5.45], [7.849, 10.387, 6.381], [5.668, 8.98, 14.884], [8.49, 10.246, 11.288], [1.267, 0.123, 5.256], [1.063, 2.737, 9.62], [5.297, 0.058, 7.739], [2.272, 2.344, 8.599], [1.971, 1.234, 7.469], [5.749, 4.013, 6.964], [7.004, 6.656, 6.17], [8.405, 8.762, 10.699], [10.506, 2.429, 22.95], [4.225, 1.828, 17.865], [7.587, 4.108, 19.702], [1.067, 5.824, 19.257], [7.715, 7.633, 19.729], [4.108, 4.178, 23.377], [2.666, 7.677, 21.855], [5.257, 5.926, 22.943], [2.753, 0.983, 13.475], [7.908, 6.26, 14.694], [1.954, 5.565, 17.477], [10.504, 5.928, 22.959], [6.506, 5.927, 21.358], [6.548, 0.676, 23.325], [3.511, 4.055, 17.814], [2.465, 4.165, 19.732], [9.356, 7.68, 23.386], [7.55, 9.397, 17.649], [9.36, 0.685, 23.385], [6.579, 1.637, 14.25], [9.357, 4.177, 23.381], [5.255, 9.424, 22.949], [8.773, 0.536, 17.875], [1.256, 9.422, 21.374], [9.996, 7.765, 15.592], [0.909, 2.586, 19.344], [10.298, 0.897, 19.252], [1.299, 4.18, 23.324], [7.219, 6.064, 17.549], [4.867, 3.709, 16.336], [10.131, 9.477, 17.653], [3.784, 9.425, 21.561], [1.956, 7.954, 16.351], [2.541, 0.835, 19.748], [1.139, 6.371, 15.506], [9.035, 2.43, 21.562], [1.3, 0.678, 23.324], [7.921, 7.679, 21.852], [5.094, 5.374, 14.156], [4.108, 7.676, 23.376], [10.507, 9.428, 22.961], [5.598, 1.835, 15.96], [9.034, 9.431, 21.574], [3.78, 5.927, 21.56], [5.893, 5.553, 15.878], [1.263, 2.428, 21.368], [5.074, 4.025, 19.212], [7.471, 0.678, 19.715], [1.254, 5.931, 21.372], [3.787, 2.426, 21.567], [6.549, 4.183, 23.324], [6.469, 2.597, 19.272], [4.109, 0.675, 23.38], [6.436, 9.2, 19.315], [1.391, 1.381, 14.775], [7.373, 4.042, 15.69], [1.793, 2.76, 17.57], [7.922, 0.68, 21.857], [2.372, 7.798, 19.572], [9.033, 5.93, 21.571], [6.548, 7.673, 23.32], [6.177, 5.867, 19.187], [7.919, 4.18, 21.852], [0.968, 9.292, 19.162], [5.255, 2.427, 22.956], [10.377, 4.233, 19.212], [6.509, 2.433, 21.373], [2.306, 10.106, 17.658], [1.298, 7.679, 23.333], [6.509, 9.423, 21.367], [2.67, 4.176, 21.851], [2.671, 0.676, 21.853], [7.021, 1.82, 17.446], [8.824, 7.546, 17.56], [5.464, 7.743, 15.94], [4.58, 5.855, 17.569], [0.504, 3.012, 15.829], [10.485, 6.28, 13.49], [5.509, 2.585, 12.792], [4.031, 2.315, 14.26], [9.835, 9.709, 13.894], [8.907, 7.887, 13.846], [1.694, 1.568, 11.929], [8.318, 0.557, 13.188], [0.97, 4.098, 12.1], [5.209, 7.604, 19.332], [1.84, 4.52, 14.943], [9.51, 3.949, 14.07], [4.652, 9.96, 18.652], [3.758, 7.947, 17.6], [0.696, 9.831, 15.658], [3.285, 4.846, 13.318], [2.587, 6.916, 13.953]]}, "notes_on_the_results": {"known_limit": "Where our DFT code holds a lanthanide's 4f shell in the core, it uses pslibrary's PAW files with an added f projector. That projector was set by agreement with VASP, so a repeat in VASP isn't wholly independent. "}, "run_times": ["melt and quench of 2 cells with the learned potential PET-MAD, 64 runs (165 atoms): 2,145 to 5,283 s each on 4 vCPUs (AMD EPYC, Intel Xeon).", "r²SCAN relaxation in our DFT code, 126 runs (165 atoms): 118 to 1,327 s each on 16 vCPUs (AMD EPYC, Intel Xeon).", "HSE06 single point in our DFT code, 4 runs (165 atoms): 868 to 1,175 s each on 16 vCPUs (AMD EPYC, Intel Xeon)."]}